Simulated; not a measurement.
{"formula": "MgFe3(PO4)3", "space_group": "P1", "property": "relaxed structure and formation energy", "method": {"name": "r²SCAN+U (U = 2.5 eV on Fe)", "program": "dft", "known_error": "On oxides and halides with a U in our tests, it missed measured formation enthalpies by 0.03 eV per atom and volumes by 1% on average. Its competing phases and elements may have used any of our builds. Put on one zero, their energies agreed within 0.13 meV per atom in nine of ten, but about one magnetic run in fifty ended in another state."}, "notes": ["DFT took every step of the relaxation. No distortion of lower symmetry was looked for, except any that an order of spins or orbitals brings, so the crystal may be unstable against one.", "The hull is built from a list of measured and predicted phases of these elements, in the same method. Most of those were relaxed by a learned potential and then loosely by DFT, which in a few left the potential's cell as it was.", "The energies of the metals with a U, and of O₂, F₂ and Cl₂, each have a shift that is fitted to measured formation enthalpies.", "A label such as Fe1 counts that element's sites, in the structure's order.", "The formation energy is relative to hcp Mg, Fe's fitted energy, black P (measured enthalpies usually start from red P or else from white P, which lies higher) and O₂'s fitted energy.", "Its gap is called direct or indirect in the zone of the magnetic cell, which is twice as large as the crystal's primitive cell and folds its bands.", "In our tests on oxides, the gap in r²SCAN with a U missed measured ones by 0.5 eV on average, and was about as often too wide as too narrow.", "r²SCAN+U can choose the wrong magnetic order, or give one to a crystal that really has none."], "caution": "Some of these results are doubtful; see the notes after them.", "structure": {"cell": {"a": 5.348, "b": 5.312, "c": 10.652, "alpha": 88.58, "beta": 86.56, "gamma": 59.49}, "sites": [["Mg", "1a", -0.028, -0.0059, 0.0699], ["Fe", "1a", -0.0058, 0.5391, 0.3363], ["Fe", "1a", 0.5027, -0.0348, 0.6663], ["Fe", "1a", 0.5063, 0.5059, -0.0793], ["P", "1a", 0.4729, 0.0077, 0.1519], ["P", "1a", 0.4637, 0.5193, 0.5031], ["P", "1a", 1.0212, 0.4855, 0.8663], ["O", "1a", 0.0634, 0.7188, 0.9301], ["O", "1a", 0.3179, 0.2852, 0.8009], ["O", "1a", 0.2123, 0.1818, 0.2456], ["O", "1a", 0.2603, 0.6302, 0.3906], ["O", "1a", 0.3994, 0.8049, 0.085], ["O", "1a", 0.3275, 0.738, 0.6108], ["O", "1a", 0.5293, 0.2124, 0.5349], ["O", "1a", 0.5331, 0.2051, 0.0648], ["O", "1a", 0.7537, 0.6272, 0.7859], ["O", "1a", 0.7748, 0.8312, 0.2137], ["O", "1a", 0.7505, 0.5095, 0.4561], ["O", "1a", 0.9362, 0.3226, 0.9661]], "relaxed_in": "r²SCAN+U (U = 2.5 eV on Fe)", "before_relaxation": {"source": "a calculated one from the Materials Project", "space_group": "P1", "cell": {"a": 5.38, "b": 5.595, "c": 11.284, "alpha": 89.89, "beta": 89.86, "gamma": 62.27}, "sites": [["Mg", "1a", 0, 0, 0], ["Fe", "1a", 0.0038, 0.5212, 0.3382], ["Fe", "1a", 0.4689, 0.0019, 0.6656], ["Fe", "1a", 0.5058, 0.505, 0.0036], ["P", "1a", 0.4907, 0.0124, 0.1651], ["P", "1a", 0.5046, 0.4839, 0.4989], ["P", "1a", 0.9771, 0.5259, 0.846], ["O", "1a", 0.1324, 0.6435, 0.9302], ["O", "1a", 0.1777, 0.3322, 0.757], ["O", "1a", 0.2433, 0.2378, 0.2293], ["O", "1a", 0.2608, 0.6158, 0.4043], ["O", "1a", 0.3635, 0.8673, 0.0848], ["O", "1a", 0.4481, 0.6852, 0.5983], ["O", "1a", 0.5281, 0.2132, 0.5379], ["O", "1a", 0.6303, 0.138, 0.0793], ["O", "1a", 0.7111, 0.7724, 0.8063], ["O", "1a", 0.7267, 0.8052, 0.2409], ["O", "1a", 0.7857, 0.4237, 0.4326], ["O", "1a", 0.8885, 0.3572, 0.9358]]}}, "values": {"formation_energy_eV_per_atom": -2.269, "energy_above_hull_meV_per_atom": 89, "band_gap_eV": 0.92, "gap_is_direct": false, "least_direct_gap_eV": 0.94, "density_g_per_cm3": 3.04, "volume_Å3_per_atom": 13.7, "magnetic_order": "antiferromagnetic", "kind_of_order_is_decided_in_this_method": true, "net_moment_μB_per_formula_unit": 0.0, "dimensions_of_bonding": 3, "is_polar": true, "nearest_neighbours_Å": {"P–O": 1.52, "Fe–O": 1.83, "Mg–O": 1.97}, "neighbours": {"Mg": "6 O (5 at 1.97 to 2.21 and 1 at 2.80 Å)", "Fe1": "4 O at 1.83 to 1.93 Å [FeO₄ tetrahedron, angles 106 to 117°]", "Fe2": "4 O at 1.94 to 2.07 Å [FeO₄, with angles of 89 to 142°]", "Fe3": "6 O at 2.04 to 2.33 Å", "P1, P2 and P3": "4 O at 1.52 to 1.57 Å", "O1, O5, O8 and O12": "1 P at 1.52 to 1.55 Å, 1 Mg at 1.97 to 2.03 Å and 1 Fe at 2.04 to 2.24 Å", "O2": "1 P at 1.53 Å and 2 Fe at 2.04 and 2.33 Å", "O3": "1 P at 1.54 Å, 1 Fe at 1.90 Å (P–O–Fe 144°) and 1 Mg at 2.80 Å", "O4, O6, O7 and O11": "1 P at 1.52 to 1.56 Å and 1 Fe at 1.83 to 1.98 Å (P–O–Fe 122 to 154°)", "O9": "1 P at 1.54 Å and 2 Fe at 2.07 and 2.20 Å", "O10": "1 P at 1.57 Å, 1 Fe at 1.93 Å (P–O–Fe 145°) and 1 Mg at 2.21 Å"}, "shortest_distances_of_other_pairs_Å": {"Mg–P": 2.72, "Mg–Fe": 3.08, "Fe–Fe": 3.6}, "lowest_mixture_of_other_formulas": [{"formula": "Fe7(PO4)6", "space_group": "P-1", "share_of_atoms": 0.487, "formation_energy_eV_per_atom": -2.199, "structure_is_from": "the Materials Project"}, {"formula": "Fe3(PO4)2", "space_group": "P2_1/c", "share_of_atoms": 0.285, "formation_energy_eV_per_atom": -2.156, "structure_is_from": "the Materials Project"}, {"formula": "Mg3(PO4)2", "space_group": "P2_1/c", "share_of_atoms": 0.228, "formation_energy_eV_per_atom": -2.946, "structure_is_from": "the Materials Project"}], "energy_above_that_mixture_meV_per_atom": 89}, "notes_on_the_results": {"notes": ["The crystal's relaxation moved far from the starting structure.", "Through its 6 O, Mg shares edges with 2 Fe and 2 P, and corners with 2 Fe and 2 P. Through its 4 O, Fe1 shares corners with 2 Mg and 4 P. Through its 4 O, Fe2 shares corners with 2 Fe (Fe–O–Fe 115 to 132°) and 4 P. Through its 6 O, Fe3 shares edges with 2 Mg and 2 P, and corners with 2 Fe (Fe–O–Fe 115 to 132°) and 2 P. Through its 4 O, P1 shares edges with 2 Mg, and corners with 4 Fe. Through its 4 O, P2 shares corners with 4 Fe. Through its 4 O, P3 shares edges with 2 Fe, and corners with 2 Mg and 2 Fe.", "Another structure of this formula, one from the Materials Project in space group P1 too, lies 2 meV per atom below the crystal, which counts as a tie, and its volume is about 6% smaller.", "Occupations of the d shells' natural orbitals, out of 1 for each spin, with U = 2.5 eV on Fe: Fe1, majority 0.99 × 5 and minority 0.21, 0.19, 0.16, 0.13, 0.10; Fe2, majority 1.00 × 2, 0.99 × 3 and minority 0.98, 0.10, 0.07, 0.04 × 2; Fe3, majority 1.00 × 4, 0.99 and minority 0.99, 0.12, 0.07, 0.03 × 2.", "The electrons with a U may settle in several states, and this is the lowest that a search found in this cell."]}, "run_times": {"relaxation_and_ground_state": ["The learned potential PET-OMat, first guess at the structure, which DFT may not use (19 atoms): 22 s on 4 vCPUs (AMD EPYC).", "r²SCAN+U single point, 100 runs: from 12 s (19 atoms, 96 k-points, light settings) to 2.9 min (38 atoms, 84 k-points, spin-polarised) on 16 vCPUs, summing to 70 min.", "r²SCAN+U search for the lowest filling of the orbitals, 3 runs (spin-polarised, light settings): from 2.0 min to 3.3 min (both of those: 19 atoms, 12 k-points) on 4 vCPUs (AMD EPYC), summing to 7.3 min.", "r²SCAN+U search for the lowest filling of the orbitals (38 atoms, 9 k-points, spin-polarised, light settings): 47 s on 16 vCPUs (AMD EPYC).", "r²SCAN+U relaxation, 4 runs (19 atoms, spin-polarised): from 19 s (40 k-points, 2 steps) to 2.3 min (96 k-points, 10 steps) on 16 vCPUs (AMD EPYC), summing to 6.4 min.", "r²SCAN+U single point with band energies, 2 runs (38 atoms, 84 k-points, spin-polarised): 2.8 min (bands at 59 k-points) and 3.4 min (bands at 139 k-points) on 16 vCPUs (AMD EPYC).", "Together these used 23 vCPU-hours."]}}